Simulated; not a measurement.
{"material": "Au(001) on Si-ended Ti₃SiC₂(0001) (312 MAX structure)", "family": "metal films on conducting carbides and nitrides", "design": {"metal": "Au(001)", "substrate": "Ti3SiC2(0001):Si"}, "interface": "Au(001) on Si-ended Ti₃SiC₂(0001) (312 MAX structure)", "metal_structure": "fcc", "model": "A clean film on a clean face, at 0 K. It is strained to a common cell with at least six of its atoms to a layer, and never to a smaller one or a multiple of that, even where the two lattices match, so it usually meets the face at many different sites. The work of adhesion is the work to part them, or twice the metal's surface energy if that is less. The contact angle follows from it by the Young–Dupré equation.", "method": "r²SCAN+rVV10 with PAW at 450 eV, in the DFT code. The learned potential PET-MAD searched for the face's reconstruction and the film's placing, and DFT relaxed the lowest that it found, with the ceramic's lower half held and the film's outer layers rigid. There is no dipole correction. Each material's crystal and surface energy, and an insulator's band edges, were calculated once beforehand, and aren't among this design's timed runs.", "check_against_measurements": {"summary": "The work of adhesion was compared with published wetting, mostly read at second hand (Samsonov 1980, Xiao 1996, Nicholas 1998, Frage 2002, and others). Nearly all is of liquid drops, whose works were divided by 0.78, the median ratio of the liquids' measured tensions to the calculated surface energies. Only six pairs on these crystals were scored, too few for a verdict. Changes between Ag, Cu, Co and Ni on TiN were 0.89 J/m² off, against 1.68 for predicting none. The one change of substrate was 2.7 J/m² off, against a single doubtful angle for Co on ZrN, so the least change is supported only for a change of metal. On TiN and TiC, Ag, Cu, Co and Sn came out 0.5 to 1.2 J/m² too high. Pairs that reacted in the laboratory or were disputed were left out, though some are allowed here, such as Co on TiC. The angle was not scored, and the height is unchecked. Those six are all on the rock salt structure. Two that were found later, Cu on Mo₂C and Ag on Ti₂SnC, were missed by 0.1 and 0.2 J/m². The second was calculated to wet fully, so its value is just twice silver's surface energy. The other structures are unchecked, as are films of Sb, Bi and compounds.", "properties": {"work of adhesion": {"bar": "missed, with an error in a change of 1.30 J/m² where at most 0.45 was allowed, on 4 independent changes where 8 were needed", "least_change_taken_as_resolved": "1.5 J/m²"}}}, "warnings": ["This face's ending names its highest atoms, or an ionic crystal's highest cation, which needn't make up its whole outer plane."], "caution": "Some of these results are doubtful; see the notes after them.", "work_of_adhesion_J_per_m2": 2.79, "work_to_part_J_per_m2": 2.93, "work_to_part_before_sides_relax_J_per_m2": 3.72, "work_to_part_by_PET_MAD_J_per_m2": 2.78, "given_back_as_sides_relax_J_per_m2": {"film": 0.27, "ceramic": 0.51}, "contact_angle_degrees": 0, "metal_surface_energy_J_per_m2": 1.39, "ceramic_surface_energy_mean_of_both_faces_J_per_m2": 3.21, "first_layer_above_highest_ceramic_atom_angstrom": 1.87, "first_layer_to_nearest_ceramic_atom": {"Au–Ti": {"least_angstrom": 3.28, "mean_angstrom": 4.13, "film_atoms": 11, "film_atoms_near_the_least": 2, "near_means_within_angstrom": 0.35}, "Au–C": {"least_angstrom": 4.68, "mean_angstrom": 5.24, "film_atoms": 11, "film_atoms_near_the_least": 2, "near_means_within_angstrom": 0.35}, "Au–Si": {"least_angstrom": 2.35, "mean_angstrom": 2.44, "film_atoms": 11, "film_atoms_near_the_least": 11, "near_means_within_angstrom": 0.35}}, "in_the_top_angstrom_of_a_cell_of_the_bare_face": "1 Si", "area_angstrom2": 97.4, "film_principal_strains": [0.0559, -0.0024], "angle_as_laid_between_film_shortest_in_plane_bond_and_face_shortest_repeat_degrees": 13.9, "k_mesh": [3, 3, 1], "crystals": ["Ti₃SiC₂ is indexed in P63/mmc, with a = 3.062 Å, c = 17.650 Å, as DFT relaxed it. It started from the Crystallography Open Database's entry 9009647, which PET-MAD relaxed first."], "structure_relaxed_by_PET_MAD": {"cell_angstrom": [[-4.592, -7.954, 0.0], [10.715, -2.651, 0.0], [0.0, 0.0, 34.881]], "elements": ["Ti", "Ti", "Ti", "Ti", "Ti", "Ti", "Ti", "Ti", "Ti", "Ti", "Ti", "Ti", "C", "C", "C", "C", "C", "C", "C", "C", "C", "C", "C", "C", "Ti", "Ti", "Ti", "Ti", "Ti", "Ti", "Ti", "Ti", "Ti", "Ti", "Ti", "Ti", "C", "C", "C", "C", "C", "C", "C", "C", "C", "C", "C", "C", "Ti", "Ti", "Ti", "Ti", "Ti", "Ti", "Ti", "Ti", "Ti", "Ti", "Ti", "Ti", "Si", "Si", "Si", "Si", "Si", "Si", "Si", "Si", "Si", "Si", "Si", "Si", "Ti", "Ti", "Ti", "Ti", "Ti", "Ti", "Ti", "Ti", "Ti", "Ti", "Ti", "Ti", "C", "C", "C", "C", "C", "C", "C", "C", "C", "C", "C", "C", "Ti", "Ti", "Ti", "Ti", "Ti", "Ti", "Ti", "Ti", "Ti", "Ti", "Ti", "Ti", "C", "C", "C", "C", "C", "C", "C", "C", "C", "C", "C", "C", "Ti", "Ti", "Ti", "Ti", "Ti", "Ti", "Ti", "Ti", "Ti", "Ti", "Ti", "Ti", "Si", "Si", "Si", "Si", "Si", "Si", "Si", "Si", "Si", "Si", "Si", "Si", "Au", "Au", "Au", "Au", "Au", "Au", "Au", "Au", "Au", "Au", "Au", "Au", "Au", "Au", "Au", "Au", "Au", "Au", "Au", "Au", "Au", "Au", "Au", "Au", "Au", "Au", "Au", "Au", "Au", "Au", "Au", "Au", "Au", "Au", "Au", "Au", "Au", "Au", "Au", "Au", "Au", "Au", "Au", "Au"], "positions_angstrom": [[1.532, -6.186, 5.5], [-1.53, -6.186, 5.5], [6.124, -8.837, 5.5], [3.063, -3.534, 5.5], [0.001, -3.534, 5.5], [7.655, -6.186, 5.5], [4.593, -6.186, 5.5], [0.001, -8.837, 5.5], [1.532, -0.883, 5.5], [9.186, -3.534, 5.5], [6.124, -3.534, 5.5], [3.063, -8.837, 5.5], [3.062, -7.069, 6.531], [0.001, -7.069, 6.531], [-3.061, -7.069, 6.531], [4.593, -4.418, 6.531], [1.532, -4.418, 6.531], [-1.53, -4.418, 6.531], [6.124, -7.069, 6.531], [6.124, -1.767, 6.531], [3.062, -1.767, 6.531], [0.001, -1.767, 6.531], [7.655, -4.418, 6.531], [4.593, -9.721, 6.531], [4.593, -7.953, 7.865], [1.532, -7.953, 7.865], [-1.53, -7.953, 7.865], [6.124, -5.302, 7.865], [3.062, -5.302, 7.865], [0.001, -5.302, 7.865], [-3.061, -5.302, 7.865], [7.655, -2.651, 7.865], [4.593, -2.651, 7.865], [1.532, -2.651, 7.865], [-1.53, -2.651, 7.865], [-4.592, -7.953, 7.865], [1.531, -6.186, 9.128], [-1.53, -6.186, 9.128], [6.124, -8.837, 9.128], [3.062, -3.534, 9.128], [0.0, -3.534, 9.128], [7.654, -6.186, 9.128], [4.593, -6.186, 9.128], [0.0, -8.837, 9.128], [1.531, -0.883, 9.128], [9.185, -3.534, 9.128], [6.124, -3.534, 9.128], [3.062, -8.837, 9.128], [3.062, -7.07, 10.231], [0.0, -7.07, 10.231], [-3.061, -7.07, 10.231], [4.592, -4.418, 10.231], [1.531, -4.418, 10.231], [-1.531, -4.418, 10.231], [6.123, -7.07, 10.231], [6.123, -1.767, 10.231], [3.062, -1.767, 10.231], [0.0, -1.767, 10.231], [7.654, -4.418, 10.231], [4.592, -9.721, 10.231], [4.592, -7.954, 12.272], [1.531, -7.954, 12.272], [-1.531, -7.954, 12.272], [6.123, -5.303, 12.272], [3.062, -5.303, 12.272], [-0.0, -5.303, 12.272], [-3.062, -5.303, 12.272], [7.654, -2.651, 12.272], [4.592, -2.651, 12.272], [1.531, -2.651, 12.272], [-1.531, -2.651, 12.272], [0.0, 0.0, 12.272], [3.059, -7.072, 14.299], [0.004, -7.074, 14.313], [-3.051, -7.074, 14.306], [4.592, -4.41, 14.305], [1.536, -4.414, 14.309], [-1.52, -4.417, 14.3], [6.128, -7.068, 14.294], [6.12, -1.766, 14.313], [3.068, -1.765, 14.319], [0.01, -1.764, 14.31], [7.656, -4.413, 14.301], [4.595, -9.724, 14.3], [1.534, -6.194, 15.415], [-1.52, -6.195, 15.415], [6.131, -8.844, 15.4], [3.068, -3.528, 15.426], [0.013, -3.531, 15.418], [7.662, -6.185, 15.4], [4.592, -6.186, 15.396], [-0.0, -8.843, 15.435], [1.544, -0.883, 15.426], [9.189, -3.532, 15.412], [6.118, -3.527, 15.419], [3.056, -8.844, 15.409], [4.591, -7.966, 16.67], [1.517, -7.971, 16.735], [-1.519, -7.97, 16.759], [6.116, -5.287, 16.685], [3.063, -5.3, 16.694], [0.01, -5.305, 16.695], [-3.048, -5.309, 16.676], [7.642, -2.651, 16.714], [4.59, -2.635, 16.763], [1.555, -2.625, 16.738], [-1.521, -2.643, 16.687], [-4.572, -7.956, 16.72], [3.05, -7.089, 17.964], [0.014, -7.092, 18.042], [-3.05, -7.087, 18.027], [4.598, -4.423, 18.001], [1.54, -4.411, 17.972], [-1.522, -4.404, 17.956], [6.127, -7.064, 17.922], [6.107, -1.788, 18.085], [3.07, -1.742, 18.108], [0.035, -1.747, 18.017], [7.636, -4.415, 17.976], [4.611, -9.728, 17.966], [1.533, -6.147, 19.096], [-1.519, -6.154, 19.075], [6.148, -8.779, 19.062], [3.057, -3.573, 19.138], [0.014, -3.515, 19.078], [7.64, -6.179, 19.036], [4.583, -6.225, 19.04], [0.027, -8.828, 19.27], [1.52, -0.858, 19.254], [9.183, -3.565, 19.081], [6.122, -3.585, 19.166], [3.104, -8.861, 19.082], [4.562, -7.94, 21.086], [2.054, -7.682, 21.122], [-1.532, -7.586, 21.249], [5.939, -5.808, 21.17], [3.223, -5.384, 21.153], [-0.166, -5.148, 21.127], [7.867, -7.721, 21.138], [7.874, -3.065, 21.216], [4.237, -2.9, 21.316], [1.613, -3.006, 21.257], [9.157, -5.499, 21.07], [5.584, -10.2, 21.123], [7.248, -11.337, 22.424], [-1.665, -10.472, 23.484], [0.342, -8.71, 22.496], [2.384, -10.58, 23.377], [4.642, -12.596, 23.303], [6.82, -14.956, 23.229], [0.318, -12.55, 23.085], [2.328, -14.766, 23.235], [9.072, -8.846, 23.258], [-1.928, -14.574, 23.275], [4.864, -8.98, 23.267], [6.964, -8.866, 25.276], [9.015, -10.953, 25.282], [0.495, -6.463, 25.236], [2.604, -8.558, 25.307], [4.747, -10.768, 25.377], [6.804, -12.89, 25.259], [0.412, -10.499, 25.351], [2.462, -12.734, 25.308], [4.585, -14.833, 25.289], [-1.823, -12.55, 25.357], [0.266, -14.659, 25.255], [6.878, -10.886, 27.33], [-1.75, -10.404, 27.33], [0.477, -8.476, 27.33], [2.564, -10.645, 27.33], [4.652, -12.814, 27.33], [6.739, -14.984, 27.33], [0.338, -12.574, 27.33], [2.425, -14.743, 27.33], [9.105, -8.958, 27.33], [-1.889, -14.502, 27.33], [4.791, -8.717, 27.33], [6.948, -8.837, 29.381], [9.035, -11.007, 29.381], [0.547, -6.427, 29.381], [2.634, -8.596, 29.381], [4.721, -10.766, 29.381], [6.809, -12.935, 29.381], [0.407, -10.525, 29.381], [2.495, -12.694, 29.381], [4.582, -14.863, 29.381], [-1.819, -12.453, 29.381], [0.268, -14.622, 29.381]]}, "structure_relaxed_by_DFT": {"cell_angstrom": [[-4.592, -7.954, 0.0], [10.715, -2.651, 0.0], [0.0, 0.0, 34.881]], "elements": ["Ti", "Ti", "Ti", "Ti", "Ti", "Ti", "Ti", "Ti", "Ti", "Ti", "Ti", "Ti", "C", "C", "C", "C", "C", "C", "C", "C", "C", "C", "C", "C", "Ti", "Ti", "Ti", "Ti", "Ti", "Ti", "Ti", "Ti", "Ti", "Ti", "Ti", "Ti", "C", "C", "C", "C", "C", "C", "C", "C", "C", "C", "C", "C", "Ti", "Ti", "Ti", "Ti", "Ti", "Ti", "Ti", "Ti", "Ti", "Ti", "Ti", "Ti", "Si", "Si", "Si", "Si", "Si", "Si", "Si", "Si", "Si", "Si", "Si", "Si", "Ti", "Ti", "Ti", "Ti", "Ti", "Ti", "Ti", "Ti", "Ti", "Ti", "Ti", "Ti", "C", "C", "C", "C", "C", "C", "C", "C", "C", "C", "C", "C", "Ti", "Ti", "Ti", "Ti", "Ti", "Ti", "Ti", "Ti", "Ti", "Ti", "Ti", "Ti", "C", "C", "C", "C", "C", "C", "C", "C", "C", "C", "C", "C", "Ti", "Ti", "Ti", "Ti", "Ti", "Ti", "Ti", "Ti", "Ti", "Ti", "Ti", "Ti", "Si", "Si", "Si", "Si", "Si", "Si", "Si", "Si", "Si", "Si", "Si", "Si", "Au", "Au", "Au", "Au", "Au", "Au", "Au", "Au", "Au", "Au", "Au", "Au", "Au", "Au", "Au", "Au", "Au", "Au", "Au", "Au", "Au", "Au", "Au", "Au", "Au", "Au", "Au", "Au", "Au", "Au", "Au", "Au", "Au", "Au", "Au", "Au", "Au", "Au", "Au", "Au", "Au", "Au", "Au", "Au"], "positions_angstrom": [[1.532, -6.186, 5.5], [-1.53, -6.186, 5.5], [6.124, -8.837, 5.5], [3.063, -3.534, 5.5], [0.001, -3.534, 5.5], [7.655, -6.186, 5.5], [4.593, -6.186, 5.5], [0.001, -8.837, 5.5], [1.532, -0.883, 5.5], [9.186, -3.534, 5.5], [6.124, -3.534, 5.5], [3.063, -8.837, 5.5], [3.062, -7.069, 6.531], [0.001, -7.069, 6.531], [-3.061, -7.069, 6.531], [4.593, -4.418, 6.531], [1.532, -4.418, 6.531], [-1.53, -4.418, 6.531], [6.124, -7.069, 6.531], [6.124, -1.767, 6.531], [3.062, -1.767, 6.531], [0.001, -1.767, 6.531], [7.655, -4.418, 6.531], [4.593, -9.721, 6.531], [4.593, -7.953, 7.865], [1.532, -7.953, 7.865], [-1.53, -7.953, 7.865], [6.124, -5.302, 7.865], [3.062, -5.302, 7.865], [0.001, -5.302, 7.865], [-3.061, -5.302, 7.865], [7.655, -2.651, 7.865], [4.593, -2.651, 7.865], [1.532, -2.651, 7.865], [-1.53, -2.651, 7.865], [-4.592, -7.953, 7.865], [1.531, -6.186, 9.128], [-1.53, -6.186, 9.128], [6.124, -8.837, 9.128], [3.062, -3.534, 9.128], [0.0, -3.534, 9.128], [7.654, -6.186, 9.128], [4.593, -6.186, 9.128], [0.0, -8.837, 9.128], [1.531, -0.883, 9.128], [9.185, -3.534, 9.128], [6.124, -3.534, 9.128], [3.062, -8.837, 9.128], [3.062, -7.07, 10.231], [0.0, -7.07, 10.231], [-3.061, -7.07, 10.231], [4.592, -4.418, 10.231], [1.531, -4.418, 10.231], [-1.531, -4.418, 10.231], [6.123, -7.07, 10.231], [6.123, -1.767, 10.231], [3.062, -1.767, 10.231], [0.0, -1.767, 10.231], [7.654, -4.418, 10.231], [4.592, -9.721, 10.231], [4.592, -7.954, 12.272], [1.531, -7.954, 12.272], [-1.531, -7.954, 12.272], [6.123, -5.303, 12.272], [3.062, -5.303, 12.272], [0.0, -5.303, 12.272], [-3.062, -5.303, 12.272], [7.654, -2.651, 12.272], [4.592, -2.651, 12.272], [1.531, -2.651, 12.272], [-1.531, -2.651, 12.272], [0.0, 0.0, 12.272], [3.056, -7.072, 14.291], [-0.002, -7.074, 14.305], [-3.056, -7.075, 14.303], [4.589, -4.411, 14.298], [1.531, -4.415, 14.301], [-1.526, -4.419, 14.296], [6.126, -7.069, 14.289], [6.117, -1.766, 14.304], [3.063, -1.766, 14.309], [0.006, -1.765, 14.305], [7.654, -4.415, 14.296], [4.593, -9.724, 14.294], [1.527, -6.188, 15.408], [-1.527, -6.19, 15.411], [6.127, -8.84, 15.399], [3.061, -3.528, 15.417], [0.005, -3.531, 15.41], [7.657, -6.184, 15.398], [4.589, -6.183, 15.392], [-0.004, -8.839, 15.427], [1.537, -0.882, 15.423], [9.187, -3.532, 15.407], [6.117, -3.529, 15.41], [3.056, -8.839, 15.402], [4.59, -7.959, 16.656], [1.521, -7.96, 16.696], [-1.529, -7.965, 16.724], [6.115, -5.293, 16.666], [3.057, -5.3, 16.671], [0.002, -5.302, 16.681], [-3.054, -5.304, 16.669], [7.646, -2.649, 16.684], [4.586, -2.644, 16.719], [1.541, -2.637, 16.708], [-1.526, -2.645, 16.67], [-4.582, -7.954, 16.696], [3.053, -7.077, 17.933], [0.007, -7.087, 18.005], [-3.059, -7.084, 18.002], [4.59, -4.425, 17.965], [1.53, -4.414, 17.953], [-1.527, -4.41, 17.939], [6.129, -7.066, 17.917], [6.104, -1.775, 18.02], [3.06, -1.749, 18.05], [0.014, -1.749, 17.994], [7.642, -4.409, 17.952], [4.599, -9.715, 17.942], [1.537, -6.161, 19.065], [-1.525, -6.165, 19.06], [6.132, -8.794, 19.046], [3.052, -3.569, 19.09], [-0.002, -3.522, 19.053], [7.647, -6.172, 19.021], [4.589, -6.218, 19.017], [0.012, -8.832, 19.18], [1.512, -0.87, 19.186], [9.17, -3.537, 19.052], [6.119, -3.563, 19.106], [3.082, -8.838, 19.048], [4.526, -7.94, 21.051], [1.969, -7.72, 21.114], [-1.544, -7.696, 21.196], [6.01, -5.736, 21.113], [3.239, -5.366, 21.087], [-0.085, -5.221, 21.083], [7.841, -7.772, 21.098], [7.725, -2.753, 21.059], [4.37, -2.921, 21.218], [1.567, -2.998, 21.183], [9.167, -5.421, 21.029], [5.595, -10.235, 21.126], [7.234, -11.381, 22.438], [-1.65, -10.585, 23.359], [0.319, -8.764, 22.533], [2.505, -10.629, 23.326], [4.708, -12.693, 23.289], [6.792, -14.966, 23.208], [0.388, -12.562, 23.067], [2.396, -14.732, 23.184], [9.087, -8.85, 23.141], [-1.86, -14.571, 23.176], [4.935, -8.951, 23.215], [7.002, -8.913, 25.157], [9.045, -10.98, 25.11], [0.53, -6.528, 25.09], [2.622, -8.565, 25.188], [4.794, -10.791, 25.261], [6.857, -12.908, 25.178], [0.44, -10.506, 25.217], [2.49, -12.752, 25.219], [4.608, -14.891, 25.216], [-1.793, -12.588, 25.257], [0.295, -14.688, 25.152], [6.9, -10.919, 27.157], [-1.728, -10.436, 27.157], [0.499, -8.508, 27.157], [2.586, -10.678, 27.157], [4.674, -12.847, 27.157], [6.761, -15.016, 27.157], [0.36, -12.606, 27.157], [2.447, -14.775, 27.157], [9.127, -8.99, 27.157], [-1.867, -14.534, 27.157], [4.813, -8.749, 27.157], [6.97, -8.87, 29.207], [9.057, -11.039, 29.207], [0.568, -6.459, 29.207], [2.656, -8.629, 29.207], [4.743, -10.798, 29.207], [6.83, -12.967, 29.207], [0.429, -10.557, 29.207], [2.516, -12.726, 29.207], [4.604, -14.896, 29.207], [-1.798, -12.485, 29.207], [0.29, -14.654, 29.207]]}, "work_of_adhesion_is_capped": "The calculated work to part is larger than the metal's own work of cohesion, so the work of adhesion is the latter. The work to part is the interface's, and a margin of under about 0.1 J/m² doesn't settle which would break first.", "notes_on_the_results": {"known_limit": "The work to part is the strained film's, while the metal's surface energy is the unstrained one. The contact angle, the cap on the work of adhesion and any interface energy therefore mix the two, and may be biased where the strain changes the film's area by over 5%, as it does in this cell. The size of that bias wasn't calculated. "}, "run_times": ["search of a film's placings with PET-MAD (188 atoms): 235 s on 16 vCPUs (AMD EPYC).", "r²SCAN+rVV10 relaxation of a slab, 6 runs (44 to 188 atoms): 74 to 2,677 s each on 16 vCPUs (AMD EPYC, Intel Xeon)."]}